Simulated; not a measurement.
{"formula": "WPt2Zn", "space_group": "P4/mmm", "property": "electric field gradients and quadrupole couplings", "method": {"name": "r²SCAN", "program": "dft", "known_error": "These runs use's own PAW data, which differ from the ground state's."}, "notes": ["The gradients are for atoms at rest. Vzz is the tensor's principal value of largest size. A coupling is the size of eQVzz/h, for the isotope's tabulated quadrupole moment Q (Stone, IAEA, INDC(NDS)-0833, 2021).", "Spin–orbit coupling is left out, which can move the gradients at and beside W and Pt. In our tests it moved some heavy elements' by next to nothing, and Bi's in Bi₂Se₃ by over half.", "We haven't compared a gradient at W and Pt with measurement, so the known error doesn't cover it."], "caution": "Some of these results are doubtful; see the notes after them.", "structure": {"cell": {"a": 2.772, "c": 7.69}, "sites": [["W", "1a", 0, 0, 0], ["Pt", "2h", 0.5, 0.5, 0.2532], ["Zn", "1b", 0, 0, 0.5]], "relaxed_in": "r²SCAN", "starting_structure": "a calculated one from the Alexandria database"}, "values": {"sites": {"W": {"Vzz_1e21_V_per_m2": 2.53, "asymmetry": 0.0}, "Pt": {"Vzz_1e21_V_per_m2": 4.51, "asymmetry": 0.0, "Vzz_axis": "along c"}, "Zn": {"Vzz_1e21_V_per_m2": -1.64, "asymmetry": 0.0, "isotope": "67Zn", "quadrupole_coupling_size_MHz": 4.84, "highest_NQR_line_MHz": 1.45}}}, "ground_state": {"method": "r²SCAN", "program": "dft", "energy_above_hull_meV_per_atom": 37, "magnetic_order": "none"}, "notes_on_the_results": {"notes": ["By Löwdin's projections in the DFT code, Pt's d orbitals hold 9.01 electrons, and dxy + dx²−y² − (dxz + dyz)/2 − dz² is −0.05, with z along the axis of Vzz. These counts move charge from anions to cations, so they compare only between sites with like neighbours, and to about 0.03 electron. A positive imbalance makes Vzz more positive, but uneven p orbitals, which aren't counted, often outweigh it.", "The gradient at Pt is what is left of large parts that cancel.", "At W and Zn, a coarser mesh of k-points may change the gradient by up to a quarter, or by 0.04 × 10²¹ V/m² where it is small."]}, "run_times": {"this_property": ["r²SCAN single point with electric field gradients (4 atoms, 16,820 k-points): 85 s on 4 vCPUs (Intel Xeon).", "r²SCAN single point with electric field gradients on a coarser k-mesh as a check (4 atoms, 6,776 k-points): 25 s on 4 vCPUs (Intel Xeon).", "r²SCAN single point (4 atoms, 3,468 k-points): 22 s on 4 vCPUs (AMD EPYC).", "Together these used 8.8 vCPU-minutes."]}}